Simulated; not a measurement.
{"material": "amorphous Al₀.₅Ti₀.₅O₁.₅N₀.₁₇ on monolayer WSe₂", "family": "amorphous insulators on monolayer channels", "design": {"channel": "WSe2", "host": "Al", "guest": "Ti", "share": 0.5, "nitrogen": 0.1}, "what": "band alignment of amorphous Al₀.₅Ti₀.₅O₁.₅N₀.₁₇ and monolayer WSe₂, as the mean of 16 stacks", "method": "A stack is periodic, with one perfect trigonal prismatic sheet of 12 formula units between the two faces of a film of the insulator. The film was melted and quenched alone by the learned potential PET-MAD, with every mass set to 25 u, and four hydrogens on each face, which extra anions balance (two H₂O in an oxide). Restraints kept it within 21 Å, the anions apart, and each hydrogen on an anion near its face. That potential, with D3's dispersion, laid the sheet on the film and set the stack's height. Then r²SCAN+rVV10 relaxed its atoms for up to about eight steps at Γ, and r²SCAN at one other k-point lined up the sheet and the film's middle by the potentials at their atoms. The insulator's edges are medians over 6 cells of the glass alone, which PET-MAD quenched and r²SCAN relaxed. They are from PBE0 with 1/ε∞ of exact exchange, in one snapshot of PET-MAD's zero-point and 300 K vibrations. The sheet is cut from the 2H crystal, as r²SCAN+rVV10 relaxes that. Its edges are the free sheet's in HSE06, each moved as spin–orbit coupling moves r²SCAN's. The code is our DFT code, but for the crystal, the spin–orbit shifts and the glass's ε∞, which are VASP's. The optical permittivity is from r²SCAN in VASP.", "check_against_measurements": {"summary": "This method failed its check, against 20 barriers for holes by photoemission on MoS₂ and WS₂ of one or more layers. A change of insulator was 1.31 eV off (root mean square), where 0.5 was allowed and predicting no change gives 1.28. The values were 1.0 eV off, and the worst, one each of TiO₂ and ZnO, 2.5 eV. Three changes of channel on silica were 0.95 eV off, against 0.57. Six conduction edges by internal photoemission were from 0.4 eV too low to 1.4 eV too high. These figures are from before hydrogen was tethered to the anions in the melt. The channel's gap, which the barrier for electrons subtracts, is unchecked, as are the density, the permittivity and the bonds.", "properties": {}}, "caveats": ["The barriers rest on the dipoles of the film's faces, which the potential and the assumed amount of hydrogen set, and the standard errors leave that out. The potential feels no long-range field, and nothing keeps a film unpolarised. So a stack's barriers are for the film's middle, between faces whose own can differ by 2 eV. An insulator that is grown on a sheet may meet it quite differently, and its screening of the sheet's gap isn't included.", "A stack has a gap if r²SCAN gives it over 0.3 eV at its one k-point. The others are averaged in, and the mean is unsound if they are the majority.", "By our own rule, a cell is partly crystallised if its cations' strongest Bragg peak is over half a perfect crystal's. Glassy ones have 0.15 to 0.4 of it, and some lie between.", "The hybrid's gaps of these glasses can miss those of real films by about 2 eV either way. Silica's is 9.9 eV against a measured 8.9 (Afanas'ev and Stesmans, 2000).", "The quick quench leaves defects in some films, such as molecules of water, or silicon with under four anions."], "percent_of_stacks_with_a_gap": 100.0, "channel_gap_ev": 1.763, "values": {"electron_barrier_ev": 0.276, "hole_barrier_ev": 2.832, "insulator_gap_ev": 4.87, "density_g_cm3": 3.185, "optical_permittivity": 3.924}, "standard_errors_of_sampling": {"electron_barrier_ev": 0.117, "hole_barrier_ev": 0.09, "insulator_gap_ev": 0.092, "density_g_cm3": 0.039, "optical_permittivity": 0.059}, "standard_deviation_between_stacks_ev": 0.319, "with_the_glass_edges_from": {"r2scan": {"electron_barrier_ev": -0.563, "hole_barrier_ev": 1.931}, "hse06": {"electron_barrier_ev": -0.128, "hole_barrier_ev": 2.563}, "dielectric_dependent_pbe0_at_rest": {"electron_barrier_ev": 0.228, "hole_barrier_ev": 2.959}}, "partly_crystallised_but_counted_with_the_rest": {"stacks": "0 of 16", "cells_of_the_glass": "0 of 6"}, "estimate_for_four_sheets": {"how": "No such stack was calculated. Four free sheets' edges are placed by the potentials at their outermost sheet's atoms, in the monolayer's line-up. They are from a 6×6 k-mesh, which can widen the gap by about 0.1 eV.", "electron_barrier_ev": 0.392, "hole_barrier_ev": 2.889, "channel_gap_ev": 1.59}, "definitions": "The barrier for holes is the channel's valence edge less the insulator's, and that for electrons is the insulator's conduction edge less the channel's. By our own rule, the glass's valence edge passes over one filled level for every 20 anions, which in oxides usually puts it 0.2 to 0.7 eV under the highest, and with nitrogen can put it further. Its conduction edge passes over up to as many empty levels that are spread over fewer than ten atoms.", "run_times": ["r²SCAN and HSE06 on the channel in our DFT code, 2 runs (3 to 12 atoms): 24 to 45 s each on 16 vCPUs (AMD EPYC, Intel Xeon).", "melt, quench and vibrations of the glass with PET-MAD, 6 runs (112 atoms): 2,227 to 2,305 s each on 4 vCPUs (AMD EPYC).", "r²SCAN relaxation of the glass in our DFT code, 6 runs (112 atoms): 220 to 938 s each on 16 vCPUs (AMD EPYC).", "levels of the glass in our DFT code, once with HSE06 and twice with dielectric-dependent PBE0, 6 runs (112 atoms): 280 to 652 s each on 16 vCPUs (AMD EPYC).", "melt and quench of the film with PET-MAD, 16 runs (145 atoms): 2,297 to 2,906 s each on 4 vCPUs (AMD EPYC, Intel Xeon).", "relaxation of the sheet on the film with PET-MAD and D3, 16 runs (181 atoms): 449 to 1,106 s each on 4 vCPUs (AMD EPYC, Intel Xeon).", "r²SCAN+rVV10 relaxation of the stack in our DFT code, 16 runs (181 atoms): 94 to 203 s each on 16 vCPUs (AMD EPYC, Intel Xeon)."]}